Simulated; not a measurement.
{"formula": "K4Pu3TiTe8", "space_group": "R-3m", "property": "Bader charges", "method": {"name": "r²SCAN+rVV10, with Bader's analysis of the density", "program": "our DFT code", "known_error": "In our tests on over 100 crystals, our DFT code's and VASP's mean charges of an element differed by 0.01 e in the median, and by about 0.3 e at most, in perchlorates, where our DFT code's match a calculation with all the electrons."}, "notes": ["A Bader charge is not an oxidation state: in a salt it's usually smaller, and in an alloy it also counts how the atoms share the space.", "Our own script averages the atoms' charges, and gives any maximum of the density on a bond between two like atoms of a non-metal or metalloid to those atoms.", "The values leave out spin–orbit coupling.", "The remaining notes are on the crystal's structure and ground state.", "A partly filled 5f shell has several states in r²SCAN, and a calculation can end in one that is up to 0.1 eV per atom above the lowest, with another gap and another ranking of the magnetic orders.", "Spin–orbit coupling, which is left out, splits the 5f bands of plutonium, and may change the band gap markedly.", "Without a U, the gap in r²SCAN+rVV10 of a compound with moments on an open d shell can be several times too narrow.", "r²SCAN+rVV10 can choose the wrong magnetic order, or give one to a crystal that really has none."], "caution": "The crystal's structure or ground state is in some doubt; see the notes after the results.", "structure": {"cell": {"a": 8.959, "c": 24.188}, "sites": [["K", "3a", 0, 0, 0], ["K", "9e", 0.5, 0, 0], ["Pu", "9d", 0.5, 0, 0.5], ["Ti", "3b", 0, 0, 0.5], ["Te", "6c", 0, 0, 0.2395], ["Te", "18h", 0.1563, 0.8437, 0.5684]], "relaxed_in": "r²SCAN+rVV10", "starting_structure": "a calculated one from the Alexandria database"}, "values": {"mean_charges_e": {"K": 0.79, "Pu": 1.59, "Ti": 1.5, "Te": -1.18}, "mean_basin_volumes_Å3": {"K": 22.5, "Pu": 23.4, "Ti": 13.1, "Te": 48.4}}, "ground_state": {"method": "r²SCAN+rVV10", "program": "our DFT code", "energy_above_hull_meV_per_atom": 16, "magnetic_order": "ferromagnetic", "kind_of_order_is_decided_in_this_method": false}, "notes_on_the_results": {"notes": ["The remaining notes are on the crystal's structure and ground state.", "The ground state's moments on plutonium are the spins alone, without the orbital moments that spin–orbit coupling brings. The real moments on plutonium, and their order, may be quite different, or they may vanish.", "The magnetic order is undecided, since an order that lay near or below parallel spins in rougher runs has no final run on this structure.", "A distortion to a lower symmetry shifts atoms by up to 0.01 Å, which is averaged out in the structure that is given."]}, "run_times": {"this_property": ["Our DFT code, r²SCAN+rVV10 single point with Bader charges (16 atoms, 72 k-points, spin-polarised): 4.8 min on 16 vCPUs (AMD EPYC)."]}}